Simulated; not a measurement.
{"formula": "PbTe", "space_group": "Fm-3m", "property": "orbital make-up of the electronic states", "method": {"name": "r²SCAN+rVV10, with Löwdin's projections of the states", "program": "our DFT code", "known_error": "In our tests on 61 crystals, our DFT code and VASP agreed within 0.05 eV on a centre and 1 point on a share nine times in ten, but another choice of orbitals often changes a share by 10 to 60% of itself, and typically moves a centre by 0.1 eV, or by 0.3 for an early metal's d and 0.7 for a metal's p."}, "notes": ["Our DFT code projects the states on free atoms' orbitals, made orthogonal by Löwdin's method, and our own script averages over energy, so counts and shares are approximate.", "A shell's centre is the mean energy of the middle 80% of its filled states, over all its element's atoms, and its marks are the means around their 10% and 90% points. Its count includes its share of the bonds, so a formally empty shell has one too.", "Energies are from the valence-band top, and states are counted down to −17 eV. A shell may have gaps between its marks, so its centre is a mean and needn't be a level. Weight in a distant band can pull a mark far out, and the centre too.", "The shares of the highest filled and the lowest empty state are means over any states that are degenerate with them. Those within 0.3 eV can differ, since a flatter band nearby can outweigh that state.", "The rest of the states lies in shells that aren't named, such as most elements' outer s, or in no orbital, as between the atoms.", "These states are calculated without spin–orbit coupling, which would split Pb 6p and Te 5p, and could mix or swap the make-up of the band edges.", "The remaining notes are on the crystal's structure and ground state.", "The ground state's two gaps alone don't show whether spin–orbit coupling has inverted the bands.", "Without spin–orbit coupling, the gap in r²SCAN+rVV10 of a compound of Pb, Bi or Po can be far wider than the real one, as it is in PbTe and Bi₂Te₃.", "With spin–orbit coupling a gap in r²SCAN+rVV10 is usually too narrow, unless the bands are inverted, so it needn't be nearer the real one than the gap without."], "structure": {"cell": {"a": 6.492}, "sites": [["Pb", "4a", 0, 0, 0], ["Te", "4b", 0.5, 0.5, 0.5]], "relaxed_in": "r²SCAN+rVV10", "starting_structure": "a measured one from the Crystallography Open Database"}, "values": {"filled_shells": {"Pb 6s": {"electrons_per_atom": 1.9, "centre_eV": -7.61, "lower_mark_eV": -10.0, "upper_mark_eV": -2.3}, "Pb 6p": {"electrons_per_atom": 1.8, "centre_eV": null, "lower_mark_eV": null, "upper_mark_eV": -1.2}, "Te 5s": {"electrons_per_atom": 1.8, "centre_eV": -10.69, "lower_mark_eV": -11.7, "upper_mark_eV": -7.4}, "Te 5p": {"electrons_per_atom": 4.4, "centre_eV": -2.04, "lower_mark_eV": -5.1, "upper_mark_eV": -0.6}}, "shares_within_0.3_eV_of_the_valence_band_top_percent": {"Te 5p": 71, "Pb 6s": 20, "Pb 6p": 6, "Te 5s": 1, "the rest": 2}, "shares_within_0.3_eV_of_the_conduction_band_bottom_percent": {"Pb 6p": 72, "Te 5s": 18, "Te 5p": 5, "Pb 6s": 1, "the rest": 4}, "shares_of_the_highest_filled_state_percent": {"Te 5p": 72, "Pb 6s": 26, "the rest": 2}, "shares_of_the_lowest_empty_state_percent": {"Pb 6p": 73, "Te 5s": 22, "the rest": 4}}, "ground_state": {"method": "r²SCAN+rVV10", "program": "our DFT code", "energy_above_hull_meV_per_atom": 0, "magnetic_order": "none"}, "notes_on_the_results": {"notes": ["Part of Pb 6p lies far down, among the s bands, which pull its lower mark down to −10.2 eV, and can pull its centre too, which comes out at −3.30 eV, so neither is given as a value."]}, "run_times": {"this_property": ["Our DFT code, r²SCAN+rVV10 single point with density of states (2 atoms, 7×7×7 k-mesh, 15×15×15 k-mesh for the density of states): 3 s on 4 vCPUs (AMD EPYC)."]}}